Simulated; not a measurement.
{"property": "XPS core-level shifts at a defect", "host": "zinc-blende BAs", "formula": "BAs", "space_group": "F-43m", "defect": "As on a site of B next to an interstitial H", "symbol": "As_B–H_i(+1)", "charge": 1, "series": ["Core-level shifts of the host's atoms around an interstitial guest next to As on a site of B in zinc-blende BAs"], "method": "Every value is calculated by DFT, and not measured, in the plane-wave PAW program VASP 6.6.1. The cell has 216 sites, on a lattice from r²SCAN in our DFT code, with one mean-value k-point, a cutoff of 320 eV and the PAW files As_GW, B_GW and H. The start is the lowest state of this charge in an earlier search of many sites, shapes and spins, in r²SCAN and HSE06. Its relaxation is in the meta-GGA r²SCAN, as a closed shell. That state's bonds, charges and core levels are used to choose at most three atoms, within 5.5 Å of the defect. On that structure, r²SCAN, the screened hybrid HSE06 and the GGA PBEsol give each one's binding energy as the difference of two total energies (ΔSCF), without and with a whole core hole. Its electron leaves the cell, the valence electrons relax, and the atoms and the other core electrons are held. The hole has no spin, and there is no spin–orbit coupling. Such an energy holds a constant of the PAW file, so only its shift is given, from a reference in the same supercell. Our own code aligns each cell with the perfect one by its far atoms' core levels, and takes out the potential of a charged defect's images, as Kumagai and Oba's point charges (Phys. Rev. B 89, 195205) in the crystal's calculated static permittivity. The warm-ups start from neutral atoms' density, which in a charged cell draws a harmless warning from VASP's mixer (BRMIX).", "definitions": "A positive shift is to a higher binding energy. It's that between two peaks of one sample, with one Fermi level, in the limit of few defects. A defect that moves the Fermi level also moves all the peaks together, which isn't counted. A charged defect's own potential is counted, with no screening by free carriers or by a nearby defect of the other sign. The initial-state part is from the Kohn–Sham core level in the ground state, and the screening part is the rest, which is negative where the electrons screen the hole better than at the reference. The final state is the one that an SCF with a closed shell reached, and there are no satellites, widths or intensities. Few atoms lie beside a dilute defect, so a shift doesn't show that its peak could be seen. A small v is a vacancy.", "lab_check": "This method missed its lab check, whose mark was a mean miss of 25%. On 36 shifts of a host's atom with one or two known bonds changed, r²SCAN's mean miss was 0.63 eV, or 56% of the measured shifts' mean size (59% in HSE06 and 52% in PBEsol). Of the 34 that were measured at 0.3 eV or more, it gave 33 the right sign and 1 almost no shift, but it gave the smaller shift of Si–H in silicon the wrong sign. All are lines of O, C, Si, Ge or As, so no metal's line was checked, and none was measured at a lone defect in a bulk crystal. They are of the same bond at a surface, at an interface or in a film, where its strain, screening and charge differ. Our shift was too large in 13 of the 14 where our defect was charged (mostly O–H), and too small in 15 of the 22 where it was neutral. On 6 shifts between two forms of a guest, mostly in heavily doped or implanted samples, r²SCAN's mean miss was 2.55 eV (89%), with every sign right. Most of that miss is from two shifts in SiO₂ between forms of opposite charge, which it made about 2.5 times too large.", "known_error": "In our tests in r²SCAN, a cell about twice as large moved 35 shifts at 16 charged defects by a mean 0.02 eV (1.5% of their mean size) and at most 0.08, and 12 shifts at 6 neutral ones by a mean 0.04 eV (6%) and at most 0.15, at a deep defect in silicon. A cutoff of 600 eV with harder PAW files for the light elements moved 20 shifts by a mean 0.01 eV (0.7%). Like atoms' core levels in the perfect cells differ by up to 0.04 eV, and mostly by under 0.01, so a shift of under 0.1 eV means little. Searching 61 defects again, with three times the random moves, found a lower state at 7 of their 183 stable charges (4%).", "notes": ["H has no core level.", "With one k-point, atoms that should be alike beside a deep defect in silicon can differ in their places and shifts, and the most shifted of them is the one given. This host has shown the same error.", "This PAW file for As freezes the shallow 3d shell that holds the hole, which can put its shifts off, above all beside O or F. ", "In our test on one pair of gas molecules, the frozen core of this PAW file for B made the B 1s shift 7% larger than all-electron ΔSCF's in PySCF."], "lines": [{"line": "As 3d", "atom": "As3", "which": "an As that is bonded to H, and is bonded to the defect's own As", "neighbours_in_r²SCAN": "1 H at 1.53 Å, 3 B at 2.05 Å and 1 As at 2.57 Å", "against": "the line of As in the perfect crystal", "shift_eV": {"r²SCAN": 0.21, "HSE06": 0.21, "PBEsol": 0.18}, "agreement_between_methods": "The three methods agree on the sign. They span 0.03 eV, or 15% of their mean size.", "parts_in_r²SCAN_eV": {"initial_state": 0.32, "screening": -0.11}, "alignment_and_images_included_in_r²SCAN_eV": 0.34, "reference_sites_in_r²SCAN": [{"neighbours": "4 B at 2.07 Å"}]}, {"line": "As 3d", "atom": "As9", "which": "of the As at and around the defect, the one with the largest initial-state shift, which is bonded to the defect's own As", "neighbours_in_r²SCAN": "3 B at 2.04 to 2.06 Å and 1 As at 2.35 Å", "against": "the line of As in the perfect crystal", "shift_eV": {"r²SCAN": 0.8, "HSE06": 0.82, "PBEsol": 0.74}, "agreement_between_methods": "The three methods agree on the sign. They span 0.08 eV, or 10% of their mean size.", "parts_in_r²SCAN_eV": {"initial_state": 0.92, "screening": -0.12}, "alignment_and_images_included_in_r²SCAN_eV": 0.32, "reference_sites_in_r²SCAN": [{"neighbours": "4 B at 2.07 Å"}]}, {"line": "B 1s", "atom": "B19", "which": "of the B at and around the defect, the one with the largest initial-state shift, which is on or near a site of its own, 3.4 Å from the nearest part of the defect", "neighbours_in_r²SCAN": "4 As at 2.06 to 2.08 Å", "against": "the line of B in the perfect crystal", "shift_eV": {"r²SCAN": 0.48, "HSE06": 0.49, "PBEsol": 0.46}, "agreement_between_methods": "The three methods agree on the sign. They span 0.03 eV, or 6% of their mean size.", "parts_in_r²SCAN_eV": {"initial_state": 0.49, "screening": -0.01}, "alignment_and_images_included_in_r²SCAN_eV": 0.32, "reference_sites_in_r²SCAN": [{"neighbours": "4 As at 2.07 Å"}]}], "structure_in_r²SCAN": {"shape": "One H lies between the sites, with 1 As at 1.53 Å. One As lies on a 4-fold site of B, with 4 As at 2.35 to 2.57 Å. Those two atoms are 4.10 Å apart.", "largest_force_eV_per_Å": 0.02, "triplet_above_the_closed_shell_at_this_structure_and_k_point_eV": 1.69, "nearest_and_most_shifted_atoms": {"columns": "atom, x, y and z (Å from the defect's middle), and initial-state shift (eV; As 3d and B 1s) from its own site in the perfect crystal, or for one of the defect's own atoms from its reference", "rows": ["H1 1.182 -1.187 -1.181 –", "As2 -1.182 1.187 1.181 +0.89", "As3 0.301 -0.298 -0.301 +0.32", "As4 2.410 -2.405 0.070 +0.21", "As5 -0.070 -2.405 -2.410 +0.21", "As6 2.410 0.075 -2.410 +0.22", "As7 0.063 2.597 2.591 +0.92", "As8 -2.592 2.597 -0.064 +0.92", "As9 -2.594 -0.061 2.592 +0.92", "B10 1.151 -3.562 -1.149 +0.28", "B11 3.568 -1.145 -1.151 +0.27", "B12 1.151 -1.144 -3.567 +0.27", "B13 1.218 -1.213 1.293 +0.25", "B14 -1.292 -1.213 -1.217 +0.25", "B15 1.217 1.297 -1.216 +0.26", "B16 -1.241 3.683 -1.177 +0.48", "B17 -3.679 1.248 -1.176 +0.49", "B18 -1.243 -1.172 3.677 +0.49", "B19 -3.679 -1.171 1.243 +0.49", "B20 1.176 1.248 3.678 +0.49"]}, "primitive_cell_Å": ["2.3922 -2.3922 0.0000", "-2.3922 0.0000 -2.3922", "2.3922 2.3922 0.0000"], "supercell_matrix": [[-3, 0, 3], [-3, 0, -3], [-3, -6, -3]], "nearest_image_Å": 14.4}, "run_times": ["r²SCAN relaxation in VASP, with core levels and a triplet's single point (217 atoms): 742 s on 16 vCPUs (AMD EPYC).", "r²SCAN relaxation of the perfect cell in VASP, with core levels (216 atoms): 388 s on 16 vCPUs (AMD EPYC).", "r²SCAN single point in VASP, and its Bader charges in critic2 (216 atoms): 219 s on 16 vCPUs (Intel Xeon).", "r²SCAN single points without a core hole and with each, in VASP, from a semilocal warm-up, 3 runs (216 to 217 atoms): 342 to 662 s each on 16 vCPUs (AMD EPYC, Intel Xeon).", "HSE06 single point without a core hole, in VASP, from a semilocal warm-up, 2 runs (216 to 217 atoms): 739 to 762 s each on 16 vCPUs (Intel Xeon).", "HSE06 single point with a core hole, in VASP, from a semilocal warm-up, 5 runs (216 to 217 atoms): 546 to 2,336 s each on 16 vCPUs (AMD EPYC, Intel Xeon).", "PBEsol single points without a core hole and with each, in VASP, from a semilocal warm-up, 3 runs (216 to 217 atoms): 157 to 347 s each on 16 vCPUs (AMD EPYC, Intel Xeon).", "PBEsol single point without a core hole, in VASP, from a semilocal warm-up (216 atoms): 89 s on 16 vCPUs (AMD EPYC)."]}